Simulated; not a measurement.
{"formula": "HfCuP2", "space_group": "P4/nmm", "property": "relaxed structure and formation energy", "method": {"name": "r²SCAN", "program": "dft", "known_error": "On compounds other than oxides and halides in our tests, it missed measured formation enthalpies by 0.06 eV per atom and volumes by 1.6% on average. Its competing phases and elements may have used any of our builds. Put on one zero, their energies agreed within 0.13 meV per atom in nine of ten, but about one magnetic run in fifty ended in another state."}, "notes": ["A learned potential took the relaxation's first steps, and DFT finished it. No distortion of lower symmetry was looked for, except any that an order of spins or orbitals brings, so the crystal may be unstable against one.", "The values with spin–orbit coupling rest on a further run, with no atom moved. All the others leave it out.", "The hull is built from a list of measured and predicted phases of these elements, in the same method. Most of those were relaxed by a learned potential and then loosely by DFT, which in a few left the potential's cell as it was.", "In our tests the cohesive energies of 22 transition metals missed by 0.4 eV per atom on average, and a compound carries its elements' errors in proportion.", "The states at the Fermi level are averaged over about 0.1 eV.", "A label such as P1 counts that element's sites, in the structure's order.", "The formation energy is relative to hcp Hf, fcc Cu and black P (measured enthalpies usually start from red P or else from white P, which lies higher).", "Our list of phases has no other structure of this formula, so none was compared."], "structure": {"origin_choice": 2, "cell": {"a": 3.572, "c": 9.265}, "sites": [["Hf", "2c", 0.25, 0.25, 0.2849], ["Cu", "2a", 0.75, 0.25, 0], ["P", "2b", 0.75, 0.25, 0.5], ["P", "2c", 0.25, 0.25, 0.8243]], "relaxed_in": "r²SCAN", "before_relaxation": {"source": "a calculated one from the Alexandria database", "space_group": "P4/nmm", "origin_choice": 2, "cell": {"a": 3.591, "c": 9.264}, "sites": [["Hf", "2c", 0.25, 0.25, 0.2838], ["Cu", "2a", 0.75, 0.25, 0], ["P", "2b", 0.75, 0.25, 0.5], ["P", "2c", 0.25, 0.25, 0.822]]}}, "values": {"formation_energy_eV_per_atom": -0.759, "energy_above_hull_meV_per_atom": 68, "cohesive_energy_eV_per_atom": 5.02, "band_gap_eV": 0.0, "states_at_fermi_level_per_eV_per_atom": 0.3, "unenhanced_sommerfeld_coefficient_mJ_per_K2_per_mol_of_atoms": 0.71, "density_g_per_cm3": 8.54, "volume_Å3_per_atom": 14.78, "magnetic_order": "none", "formation_energy_with_spin_orbit_eV_per_atom": -0.755, "band_gap_with_spin_orbit_eV": 0.0, "states_at_fermi_level_with_spin_orbit_per_eV_per_atom": 0.31, "dimensions_of_bonding": 3, "is_polar": false, "nearest_neighbours_Å": {"Cu–P": 2.42, "P–P": 2.53, "Hf–P": 2.68}, "neighbours": {"Hf": "8 P (4 at 2.68 and 4 at 2.72 Å), 4 Cu at 3.19 Å and 4 Hf at 3.57 Å", "Cu": "4 P at 2.42 Å, 4 Cu at 2.53 Å and 4 Hf at 3.19 Å [CuP₄ tetrahedron, angles 95 to 117°]", "P1": "4 P at 2.53 Å and 4 Hf at 2.68 Å", "P2": "4 Cu at 2.42 Å and 4 Hf at 2.72 Å"}, "lowest_mixture_of_other_formulas": [{"formula": "HfCu2P2", "space_group": "P-3m1", "share_of_atoms": 0.625, "formation_energy_eV_per_atom": -0.712, "structure_is_from": "the Materials Project"}, {"formula": "HfP2", "space_group": "I4/mcm", "share_of_atoms": 0.375, "formation_energy_eV_per_atom": -1.018, "structure_is_from": "Alexandria"}], "energy_above_that_mixture_meV_per_atom": 68}, "notes_on_the_results": {"notes": ["Through its 8 P, Hf shares faces with 4 Hf, edges with 4 Hf and 4 Cu, and corners with 4 Hf and 8 Cu. Through its 4 P, Cu shares edges with 4 Hf and 4 Cu, and corners with 8 Hf and 4 Cu (Cu–P–Cu 95°).", "No lower state came from starting with parallel spins."]}, "run_times": {"relaxation_and_ground_state": ["The learned potential PET-MAD, first guess at the structure, which DFT may not use (8 atoms): 10 s on 4 vCPUs (AMD EPYC).", "r²SCAN single point, 5 runs (8 atoms): from 8 s (256 k-points, light settings) to 12 s (256 k-points, spin-polarised, light settings) on 4 vCPUs (AMD EPYC), summing to 53 s.", "r²SCAN relaxation (8 atoms, 324 k-points, 5 steps): 18 s on 4 vCPUs (AMD EPYC).", "r²SCAN relaxation (8 atoms, 726 k-points, 4 steps): 9 s on 16 vCPUs (AMD EPYC).", "r²SCAN single point with band energies (8 atoms, 384 k-points, bands at 178 k-points): 17 s on 4 vCPUs (AMD EPYC).", "r²SCAN single point with density of states (8 atoms, 144 k-points, 1,152-point k-mesh for the density of states): 14 s on 4 vCPUs (AMD EPYC).", "r²SCAN+SOC single point with density of states (8 atoms, 144 k-points, 1,152-point k-mesh for the density of states): 17 s on 16 vCPUs (AMD EPYC).", "Together these used 14 vCPU-minutes."]}}